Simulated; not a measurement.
{"formula": "WCr4Ga", "space_group": "F-43m", "property": "relaxed structure and formation energy", "method": {"name": "r²SCAN", "program": "dft", "known_error": "On alloys and other crystals with few anions or none in our tests, it missed measured formation enthalpies by 0.05 eV per atom and volumes by 1.5% on average. Its competing phases and elements may have used any of our builds. Put on one zero, their energies agreed within 0.13 meV per atom in nine of ten, but about one magnetic run in fifty ended in another state."}, "notes": ["A learned potential took the relaxation's first steps, and DFT finished it. No distortion of lower symmetry was looked for, except any that an order of spins or orbitals brings, so the crystal may be unstable against one.", "The values with spin–orbit coupling rest on a further run, with no atom moved. All the others leave it out.", "The hull is built from a list of measured and predicted phases of these elements, in the same method. Most of those were relaxed by a learned potential and then loosely by DFT, which in a few left the potential's cell as it was.", "In our tests the cohesive energies of 22 transition metals missed by 0.4 eV per atom on average, and a compound carries its elements' errors in proportion.", "The states at the Fermi level are averaged over about 0.1 eV.", "The formation energy is relative to bcc W, antiferromagnetic bcc Cr and α-Ga.", "Our list of phases has no other structure of this formula, so none was compared.", "r²SCAN puts the magnetic metals Cr, Fe and Co too low in energy beside many of their compounds, so one that has been made can seem unstable, most of all where that element is among its competing phases. In our tests, the formation energies of CoSb, Co₂P, Zr₂Co, HfCo₂, FeGe, FeSi and Cr₃Si lay about 0.1 to 0.2 eV per atom above measured ones, but those of Pt's alloys with Cr or Fe (CrPt₃, FePt, FePt₃ and Fe₃Pt) lay about as far below."], "structure": {"cell": {"a": 6.716}, "sites": [["W", "4a", 0, 0, 0], ["Cr", "16e", 0.6247, 0.6247, 0.6247], ["Ga", "4c", 0.25, 0.25, 0.25]], "relaxed_in": "r²SCAN", "before_relaxation": {"source": "a calculated one from the Alexandria database", "space_group": "F-43m", "cell": {"a": 6.764}, "sites": [["W", "4a", 0, 0, 0], ["Cr", "16e", 0.6246, 0.6246, 0.6246], ["Ga", "4c", 0.25, 0.25, 0.25]]}}, "values": {"formation_energy_eV_per_atom": 0.24, "energy_above_hull_meV_per_atom": 292, "cohesive_energy_eV_per_atom": 3.89, "band_gap_eV": 0.0, "states_at_fermi_level_per_eV_per_atom": 0.54, "unenhanced_sommerfeld_coefficient_mJ_per_K2_per_mol_of_atoms": 1.27, "density_g_per_cm3": 10.12, "volume_Å3_per_atom": 12.62, "magnetic_order": "none", "formation_energy_with_spin_orbit_eV_per_atom": 0.246, "band_gap_with_spin_orbit_eV": 0.0, "states_at_fermi_level_with_spin_orbit_per_eV_per_atom": 0.54, "dimensions_of_bonding": 3, "is_polar": false, "nearest_neighbours_Å": {"Cr–Cr": 2.37, "Cr–Ga": 2.78, "W–Cr": 2.78}, "neighbours": {"W": "12 Cr at 2.78 Å and 4 Ga at 2.91 Å", "Cr": "6 Cr (3 at 2.37 and 3 at 2.38 Å), 3 Ga at 2.78 Å and 3 W at 2.78 Å [icosahedron]", "Ga": "12 Cr at 2.78 Å and 4 W at 2.91 Å"}, "lowest_mixture_of_other_formulas": [{"formula": "Cr4Ga", "space_group": "I4/m", "share_of_atoms": 0.833, "formation_energy_eV_per_atom": -0.062, "structure_is_from": "Alexandria"}, {"formula": "W", "share_of_atoms": 0.167}], "energy_above_that_mixture_meV_per_atom": 292}, "notes_on_the_results": {"notes": ["No lower state came from starting with parallel or opposed spins."]}, "run_times": {"relaxation_and_ground_state": ["The learned potential PET-OMat, first guess at the structure, which DFT may not use (6 atoms): 12 s on 4 vCPUs (AMD EPYC).", "r²SCAN single point, 19 runs: from 5 s (6 atoms, 8×8×8 k-mesh, light settings) to 82 s (12 atoms, 216 k-points, spin-polarised, light settings) on 4 vCPUs, summing to 9.3 min.", "r²SCAN relaxation (6 atoms, 8×8×8 k-mesh, 5 steps): 12 s on 4 vCPUs (AMD EPYC).", "r²SCAN relaxation, 2 runs (6 atoms, 432 k-points, spin-polarised, 7 steps): 12 to 20 s each on 16 vCPUs (AMD EPYC).", "r²SCAN single point with band energies (6 atoms, 9×9×9 k-mesh, bands at 108 k-points): 18 s on 4 vCPUs (Intel Xeon).", "r²SCAN single point with density of states (6 atoms, 6×6×6 k-mesh, 12×12×12 k-mesh for the density of states): 12 s on 4 vCPUs (Intel Xeon).", "r²SCAN+SOC single point with density of states (6 atoms, 6×6×6 k-mesh, 12×12×12 k-mesh for the density of states): 9 s on 16 vCPUs (AMD EPYC).", "Together these used 52 vCPU-minutes."]}}